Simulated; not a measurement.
{"series": "Ions by the loss of X from MoX6, in the gas", "what_changes": "the ligand X", "about": "These values are gathered from the members' own records, and the series may have further members that aren't given here. A pair of members is compared in the methods that have both. The methods disagree on it if two put it in opposite orders, each by more than any stated margin, and it's otherwise too close to tell if one is within that margin. Signs are counted likewise. A percentage is null where the mean size is within the margin. Agreement between methods doesn't show that they're right.", "quantities": [{"quantity": "the threshold at 0 K of dissociative attachment, with the electron on what is lost, in eV", "methods_and_checks": ["A threshold is the least energy that an electron has to bring for the parts at rest, with no barrier or resonance calculated, and a negative one means that the step gives out energy. Single points in PySCF, in a triple-zeta basis with diffuse functions (quadruple zeta for CCSD(T)), on ωB97X-D3(BJ) structures, with a shared spin–orbit shift and, unless the value is vertical, zero-point energy. A member may never have been made. Each ion has the lowest form that any start reached. Other isomers weren't searched for, and may lie lower. Thresholds of attachment aren't checked against measurements."], "members": [{"member": "e⁻ + MoH6 → MoH5 + H⁻ (X = H)", "ωB97M-V": 1.77, "PBE0-D3(BJ)": 1.9, "r²SCAN-D4": 1.86, "B2GP-PLYP-D3(BJ)": 2.04, "CCSD(T)": 1.9}, {"member": "e⁻ + MoMe6 → MoMe5 + CH3⁻ (X = Me)", "ωB97M-V": 0.86, "PBE0-D3(BJ)": 0.91, "r²SCAN-D4": 0.94, "B2GP-PLYP-D3(BJ)": 1.1, "CCSD(T)": 1.04}, {"member": "e⁻ + MoF6 → MoF5 + F⁻ (X = F)", "ωB97M-V": 0.21, "PBE0-D3(BJ)": 0.38, "r²SCAN-D4": 0.88, "B2GP-PLYP-D3(BJ)": 0.41, "CCSD(T)": 0.36}, {"member": "e⁻ + MoCl6 → MoCl5 + Cl⁻ (X = Cl)", "note": "ωB97M-V is 0.41 eV from CCSD(T) for this value, so the main value is unsure. CCSD(T) is unsure, since its triples move it by 0.75 eV for this value.", "ωB97M-V": -2.66, "PBE0-D3(BJ)": -2.21, "r²SCAN-D4": -1.87, "B2GP-PLYP-D3(BJ)": -1.9, "CCSD(T)": -2.25}], "agreement": {"margin": 0.05, "all methods": {"on_each_member's_sign": {"agree": 4, "disagree": 0}, "on_each_pair's_order": {"agree": 6, "disagree": 0}}, "PBE0-D3(BJ) against ωB97M-V": {"on_each_member's_sign": {"agree": 4, "disagree": 0}, "on_each_pair's_order": {"agree": 6, "disagree": 0}, "mean_difference": 0.2, "mean_absolute_difference_as_percent_of_the_mean_size": 14.5, "mean_absolute_difference_in_changes_between_members_as_percent_of_their_mean_size": 8.9}, "r²SCAN-D4 against ωB97M-V": {"on_each_member's_sign": {"agree": 4, "disagree": 0}, "on_each_pair's_order": {"agree": 6, "disagree": 0}, "mean_difference": 0.408, "mean_absolute_difference_as_percent_of_the_mean_size": 29.6, "mean_absolute_difference_in_changes_between_members_as_percent_of_their_mean_size": 19.4}, "B2GP-PLYP-D3(BJ) against ωB97M-V": {"on_each_member's_sign": {"agree": 4, "disagree": 0}, "on_each_pair's_order": {"agree": 6, "disagree": 0}, "mean_difference": 0.368, "mean_absolute_difference_as_percent_of_the_mean_size": 26.7, "mean_absolute_difference_in_changes_between_members_as_percent_of_their_mean_size": 12.3}, "CCSD(T) against ωB97M-V": {"on_each_member's_sign": {"agree": 4, "disagree": 0}, "on_each_pair's_order": {"agree": 6, "disagree": 0}, "mean_difference": 0.218, "mean_absolute_difference_as_percent_of_the_mean_size": 15.8, "mean_absolute_difference_in_changes_between_members_as_percent_of_their_mean_size": 6.2}}}, {"quantity": "the threshold at 0 K of dissociative ionisation, in eV", "methods_and_checks": ["A threshold is the least energy that an electron has to bring for the parts at rest, with no barrier or resonance calculated, and a negative one means that the step gives out energy. Single points in PySCF, in a triple-zeta basis with diffuse functions (quadruple zeta for CCSD(T)), on ωB97X-D3(BJ) structures, with a shared spin–orbit shift and, unless the value is vertical, zero-point energy. A member may never have been made. Each ion has the lowest form that any start reached. Other isomers weren't searched for, and may lie lower. The check that follows covers only the members that are marked as within it. On 16 measured thresholds of dissociative ionisation (of halomethanes, three hydrides and three carbonyls), ωB97M-V is off by a mean of 0.25 eV (2.1%), which passes the limit of 3% that was set beforehand, as do its trends."], "members": [{"member": "e⁻ + MoH6 → MoH5⁺ (rearranged) + H + 2 e⁻ (X = H)", "note": "MoH5⁺ has 2 new H–H contacts at a bonding distance (0.86 Å). So this value isn't comparable with an intact ion's.", "ωB97M-V": 9.91, "PBE0-D3(BJ)": 9.93, "r²SCAN-D4": 10.23, "B2GP-PLYP-D3(BJ)": 9.97, "CCSD(T)": 10.14}, {"member": "e⁻ + MoMe6 → MoMe5⁺ (rearranged) + CH3 + 2 e⁻ (X = Me)", "note": "MoMe5⁺ has 1 new Mo–H contact at a bonding distance (2.04 Å) and 1 new C–C contact at a bonding distance (1.53 Å). So this value isn't comparable with an intact ion's. ωB97M-V is 0.45 eV from CCSD(T) for this value, so the main value is unsure. CCSD(T) is unsure, since its triples move it by 0.71 eV for this value.", "ωB97M-V": 7.34, "PBE0-D3(BJ)": 7.23, "r²SCAN-D4": 7.35, "B2GP-PLYP-D3(BJ)": 7.68, "CCSD(T)": 7.79}, {"member": "e⁻ + MoF6 → MoF5⁺ + F + 2 e⁻ (X = F)", "ωB97M-V": 13.77, "PBE0-D3(BJ)": 13.67, "r²SCAN-D4": 13.84, "B2GP-PLYP-D3(BJ)": 13.74, "CCSD(T)": 13.8}, {"member": "e⁻ + MoCl6 → MoCl5⁺ + Cl + 2 e⁻ (X = Cl)", "ωB97M-V": 10.39, "PBE0-D3(BJ)": 10.48, "r²SCAN-D4": 10.59, "B2GP-PLYP-D3(BJ)": 10.48, "CCSD(T)": 10.44}], "agreement": {"margin": 0.05, "all methods": {"on_each_member's_sign": {"agree": 4, "disagree": 0}, "on_each_pair's_order": {"agree": 6, "disagree": 0}}, "PBE0-D3(BJ) against ωB97M-V": {"on_each_member's_sign": {"agree": 4, "disagree": 0}, "on_each_pair's_order": {"agree": 6, "disagree": 0}, "mean_difference": -0.025, "mean_absolute_difference_as_percent_of_the_mean_size": 0.8, "mean_absolute_difference_in_changes_between_members_as_percent_of_their_mean_size": 3.6}, "r²SCAN-D4 against ωB97M-V": {"on_each_member's_sign": {"agree": 4, "disagree": 0}, "on_each_pair's_order": {"agree": 6, "disagree": 0}, "mean_difference": 0.15, "mean_absolute_difference_as_percent_of_the_mean_size": 1.4, "mean_absolute_difference_in_changes_between_members_as_percent_of_their_mean_size": 5.4}, "B2GP-PLYP-D3(BJ) against ωB97M-V": {"on_each_member's_sign": {"agree": 4, "disagree": 0}, "on_each_pair's_order": {"agree": 6, "disagree": 0}, "mean_difference": 0.115, "mean_absolute_difference_as_percent_of_the_mean_size": 1.3, "mean_absolute_difference_in_changes_between_members_as_percent_of_their_mean_size": 5.8}, "CCSD(T) against ωB97M-V": {"on_each_member's_sign": {"agree": 4, "disagree": 0}, "on_each_pair's_order": {"agree": 6, "disagree": 0}, "mean_difference": 0.19, "mean_absolute_difference_as_percent_of_the_mean_size": 1.8, "mean_absolute_difference_in_changes_between_members_as_percent_of_their_mean_size": 7.3}}}, {"quantity": "the threshold at 0 K of dissociative attachment, with the electron on what remains, in eV", "methods_and_checks": ["A threshold is the least energy that an electron has to bring for the parts at rest, with no barrier or resonance calculated, and a negative one means that the step gives out energy. Single points in PySCF, in a triple-zeta basis with diffuse functions (quadruple zeta for CCSD(T)), on ωB97X-D3(BJ) structures, with a shared spin–orbit shift and, unless the value is vertical, zero-point energy. A member may never have been made. Each ion has the lowest form that any start reached. Other isomers weren't searched for, and may lie lower. Thresholds of attachment aren't checked against measurements."], "members": [{"member": "e⁻ + MoH6 → MoH5⁻ + H (X = H)", "ωB97M-V": 0.94, "PBE0-D3(BJ)": 0.99, "r²SCAN-D4": 1.06, "B2GP-PLYP-D3(BJ)": 1.09, "CCSD(T)": 1.07}, {"member": "e⁻ + MoMe6 → MoMe5⁻ + CH3 (X = Me)", "ωB97M-V": -0.38, "PBE0-D3(BJ)": -0.23, "r²SCAN-D4": -0.16, "B2GP-PLYP-D3(BJ)": 0.02, "CCSD(T)": -0.1}, {"member": "e⁻ + MoF6 → MoF5⁻ + F (X = F)", "note": "CCSD(T) is unsure, since its triples move it by 1.05 eV for this value.", "ωB97M-V": 0.19, "PBE0-D3(BJ)": 0.43, "r²SCAN-D4": 1.28, "B2GP-PLYP-D3(BJ)": 0.52, "CCSD(T)": 0.34}, {"member": "e⁻ + MoCl6 → MoCl5⁻ + Cl (X = Cl)", "note": "ωB97M-V is 0.55 eV from CCSD(T) for this value, so the main value is unsure. CCSD(T) is unsure, since its triples move it by 1.30 eV for this value.", "ωB97M-V": -3.47, "PBE0-D3(BJ)": -2.79, "r²SCAN-D4": -2.18, "B2GP-PLYP-D3(BJ)": -2.38, "CCSD(T)": -2.92}], "agreement": {"margin": 0.05, "all methods": {"on_each_member's_sign": {"agree": 3, "disagree": 0, "too_close_to_tell": 1}, "on_each_pair's_order": {"agree": 5, "disagree": 1}}, "PBE0-D3(BJ) against ωB97M-V": {"on_each_member's_sign": {"agree": 4, "disagree": 0}, "on_each_pair's_order": {"agree": 6, "disagree": 0}, "mean_difference": 0.28, "mean_absolute_difference_as_percent_of_the_mean_size": 22.5, "mean_absolute_difference_in_changes_between_members_as_percent_of_their_mean_size": 14.3}, "r²SCAN-D4 against ωB97M-V": {"on_each_member's_sign": {"agree": 4, "disagree": 0}, "on_each_pair's_order": {"agree": 5, "disagree": 1}, "mean_difference": 0.68, "mean_absolute_difference_as_percent_of_the_mean_size": 54.6, "mean_absolute_difference_in_changes_between_members_as_percent_of_their_mean_size": 31.7}, "B2GP-PLYP-D3(BJ) against ωB97M-V": {"on_each_member's_sign": {"agree": 3, "disagree": 0, "too_close_to_tell": 1}, "on_each_pair's_order": {"agree": 6, "disagree": 0}, "mean_difference": 0.493, "mean_absolute_difference_as_percent_of_the_mean_size": 39.6, "mean_absolute_difference_in_changes_between_members_as_percent_of_their_mean_size": 20.9}, "CCSD(T) against ωB97M-V": {"on_each_member's_sign": {"agree": 4, "disagree": 0}, "on_each_pair's_order": {"agree": 6, "disagree": 0}, "mean_difference": 0.278, "mean_absolute_difference_as_percent_of_the_mean_size": 22.3, "mean_absolute_difference_in_changes_between_members_as_percent_of_their_mean_size": 10.1}}}]}